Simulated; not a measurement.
{"formula": "NaSc(SeO3)2", "space_group": "Pnma", "property": "an insulator's quasiparticle gap, as photoemission measures it", "method": {"name": "a repeat of G₀W₀, starting from the crystal as relaxed in r²SCAN", "program": "VASP 6.6.1", "settings": {"start": "r²SCAN"}, "as_run": ["G₀W₀ was repeated only on a coarser k-mesh and with the smaller bases, with no estimate of the repeat's own error. The corrections for finer meshes and for the largest basis are our DFT code's in both results, and are unchecked."], "by_quantity": ["band gap, least direct gap: G₀W₀ from r²SCAN"], "the_first_calculation_in_general": "One step of many-body perturbation theory corrects a starting functional's band edges for screened exchange and correlation. Excitons, phonons and spin–orbit coupling, which usually lower absorption edges, are left out. Started from r²SCAN it averaged 0.1 eV above 24 simple solids' measured gaps, and started from HSE06 0.3, scattering by 0.2. From r²SCAN, shallow filled d levels left gaps too narrow, by 1.4 eV in CuCl and 0.5 in ZnO, probably partly because our basis is incomplete. Our DFT code calculates the quasiparticle levels. Our own scripts extrapolate them in plane waves and k-points, interpolate the corrections onto the crystal's denser bands, and for heavy atoms may estimate spin–orbit coupling from its effect in r²SCAN."}, "caution": "Some of these results are doubtful; see the notes after them.", "values": {"band_gap_by_G₀W₀_from_r²SCAN_in_eV": 6.62, "least_direct_gap_by_G₀W₀_from_r²SCAN_in_eV": 6.64, "excess_of_the_least_direct_gap_over_the_band_gap_by_G₀W₀_from_r²SCAN_in_eV": 0.02}, "structure": {"cell": {"a": 12.793, "b": 5.497, "c": 8.149}, "sites": [["Na", "4c", 0.1073, 0.25, 0.0129], ["Sc", "4c", 0.4008, 0.25, 0.2008], ["Se", "4c", 0.2081, 0.25, 0.4952], ["Se", "4c", 0.4293, 0.25, 0.7826], ["O", "4c", 0.336, 0.25, 0.4383], ["O", "4c", 0.476, 0.25, 0.9766], ["O", "8d", 0.0037, 0.5131, 0.1974], ["O", "8d", 0.2102, 0.0079, 0.625]], "relaxed_in": "r²SCAN", "starting_structure": "a measured one from the Crystallography Open Database"}, "notes_on_the_results": {"notes": ["VASP repeated G₀W₀ from r²SCAN on the ground state's structure, with its own PAW files, on 2 k-points. A band edge lies off that mesh, so the two codes are taken to differ there as they do on it. VASP also repeated the runs that extrapolate the basis, up to a cutoff of 165 eV in the screening, on a coarse mesh. The corrections for finer meshes and higher cutoffs are our DFT code's.", "Band gap by G₀W₀: 6.62 eV with VASP's runs in place of those of our DFT code, against 6.63 from our DFT code alone. The least direct gap is 6.64 eV, against 6.65.", "G₀W₀ was repeated only on a coarser k-mesh and with the smaller bases, with no estimate of the repeat's own error. The corrections for finer meshes and for the largest basis are our DFT code's in both results, and are unchecked."]}, "run_times": {"this_calculation": ["VASP, G₀W₀@r²SCAN quasiparticle energies with their ground state, 3 runs (40 atoms, 2 k-points): from 16 min (1,500 bands, 100 eV screening cutoff) to 60 min (2,940 bands, 165 eV screening cutoff) on 60 vCPUs, summing to 1.7 h."]}}